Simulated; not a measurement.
{"formula": "Ni3Pt2Cu", "space_group": "C2/m", "property": "Bader charges", "method": {"name": "r²SCAN, with Bader's analysis of the density", "program": "our DFT code", "known_error": "In our tests on over 100 crystals, our DFT code's and VASP's mean charges of an element differed by 0.01 e in the median, and by about 0.3 e at most, in perchlorates, where our DFT code's match a calculation with all the electrons."}, "notes": ["Sites are numbered by element in the order of the structure's list, and are given only where an element's atoms differ by 0.05 e or more.", "A Bader charge is not an oxidation state: in a salt it's usually smaller, and in an alloy it also counts how the atoms share the space.", "Our own script averages the atoms' charges, and gives any maximum of the density on a bond between two like atoms of a non-metal or metalloid to those atoms.", "Electrons between the atoms, as in an electride, count as an atom's unless the density has a maximum there.", "The values leave out spin–orbit coupling.", "The remaining notes are on the crystal's structure and ground state.", "r²SCAN can give a metal moments that are too large, or that the real one lacks, and can choose the wrong order."], "values": {"mean_charges_e": {"Ni": 0.24, "Pt": -0.52, "Cu": 0.33}, "charges_of_unlike_sites_e": {"Ni1": 0.22, "Ni2": 0.27, "Ni3": 0.22, "Pt1": -0.48, "Pt2": -0.56}, "mean_basin_volumes_Å3": {"Ni": 10.5, "Pt": 16.7, "Cu": 10.1}}, "structure": {"cell": {"a": 13.281, "b": 3.651, "c": 7.448, "beta": 123.99}, "sites": [["Ni", "4i", 0.0796, 0, 0.4593], ["Ni", "4i", 0.2513, 0, 0.3796], ["Ni", "4i", 0.4191, 0, 0.3058], ["Pt", "4i", 0.2452, 0, 0.8625], ["Pt", "4i", 0.4173, 0, 0.7779], ["Cu", "4i", 0.0832, 0, 0.957]], "relaxed_in": "r²SCAN", "starting_structure": "a calculated one from the Alexandria database"}, "ground_state": {"method": "r²SCAN", "program": "our DFT code", "energy_above_hull_meV_per_atom": 45, "magnetic_order": "ferromagnetic"}, "run_times": {"this_property": ["Our DFT code, r²SCAN single point with Bader charges (12 atoms, 768 k-points, spin-polarised): 2.8 min on 16 vCPUs (Intel Xeon)."]}}